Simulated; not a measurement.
{"formula": "SnF3", "space_group": "Fm-3m", "property": "Seebeck coefficient against doping and temperature", "of": {"carriers": "electrons"}, "method": {"name": "Boltzmann equation at a constant relaxation time, on r²SCAN's bands with spin–orbit coupling", "program": "The DFT code and BoltzTraP2 26.3.1"}, "notes": ["BoltzTraP2 interpolated the bands from 142 k-points that symmetry leaves distinct, and misses further points near the edges by about 1 meV.", "Each mass is that of one parabolic band with as many electrons and the same conductivity or Seebeck coefficient.", "While one sign of carrier conducts, the coefficient depends on how the relaxation time changes with energy, and not on its length. The second set of values has scattering in proportion to the density of states, which in doped crystals missed measurements by more, nearly always falling short, and sometimes had the wrong sign.", "The highest power factor is sought among the dopings of 10¹⁷ to 10²¹ per cm³ that give the coefficient the carriers' own sign, and leave the Fermi level within 0.5 eV of the gap.", "Doping only moves the Fermi level in the static crystal's bands, which is crude at 10²¹ per cm³. Phonon drag and polarons are left out, and whether the crystal can be so doped or so heated isn't calculated.", "The remaining notes are on the crystal's structure and ground state.", "A real form can lie above another if it is made at high pressure or temperature. DFT can also misrank two forms, as r²SCAN puts rutile above anatase, and hcp Co above bcc.", "The gap of a halide in r²SCAN is typically 25 to 35% too narrow, by our tests."], "caution": "Some of these results are doubtful; see the notes after them.", "structure": {"cell": {"a": 8.703}, "sites": [["Sn", "4a", 0, 0, 0], ["Sn", "4b", 0.5, 0.5, 0.5], ["F", "24e", 0.2273, 0, 0]], "relaxed_in": "r²SCAN", "starting_structure": "a calculated one from the Materials Project"}, "values": {"net_doping_per_cm3": [1e+18, 1e+19, 1e+20, 1e+21], "seebeck_coefficient_microvolt_per_K": {"300 K": [-529, -332, -151, -41], "600 K": [-620, -422, -230, -79], "900 K": [-673, -475, -280, -110]}, "seebeck_coefficient_with_scattering_by_density_of_states_microvolt_per_K": {"300 K": [-478, -283, -112, -18], "600 K": [-568, -370, -182, -38], "900 K": [-618, -420, -226, -61]}, "conductivity_over_relaxation_time_1e18_per_ohm_m_s": {"300 K": [0.054, 0.54, 5.3, 46], "600 K": [0.051, 0.51, 5.0, 44], "900 K": [0.048, 0.48, 4.7, 42]}, "fermi_level_above_the_conduction_band_bottom_eV": {"300 K": [-0.09, -0.03, 0.05, 0.25], "600 K": [-0.24, -0.12, 0.01, 0.24], "900 K": [-0.42, -0.24, -0.05, 0.22]}, "conductivity_mass_in_electron_masses": {"300 K": [0.52, 0.52, 0.53, 0.61], "600 K": [0.55, 0.55, 0.56, 0.64], "900 K": [0.59, 0.59, 0.59, 0.67]}, "seebeck_mass_in_electron_masses": {"300 K": [1.3, 1.3, 1.3, 1.4], "600 K": [1.3, 1.3, 1.3, 1.4], "900 K": [1.3, 1.3, 1.3, 1.4]}, "highest_power_factor_over_relaxation_time_1e10_W_per_m_K2_s": {"300 K": 12, "600 K": 33, "900 K": 55}, "doping_at_that_power_factor_per_cm3": {"300 K": 1e+20, "600 K": 3e+20, "900 K": 5e+20}, "seebeck_coefficient_at_that_power_factor_microvolt_per_K": {"300 K": -135, "600 K": -140, "900 K": -150}, "gap_of_these_bands_eV": 3.37}, "ground_state": {"method": "r²SCAN", "program": "dft", "energy_above_hull_meV_per_atom": 36, "magnetic_order": "none"}, "notes_on_the_results": {"notes": ["The bands have a gap of 3.37 eV, against a gap of 3.38 eV without spin–orbit coupling.", "Within 0.3 eV of their bottom, the conduction bands have minima at L (4 valleys). Valleys with a barrier of under 15 meV between them count as one.", "The remaining notes are on the crystal's structure and ground state.", "The crystal lies 36 meV per atom above another structure of this formula, one built by analogy with a form of SnGeF₆, in space group C2/c."], "on_the_method": {"known_error": "In our only tests with gaps over 1 eV in r²SCAN, on three oxides and TiCoSb, whose gaps reach 2.2 eV, it fell short of all 14 measured coefficients, typically by a third."}}, "run_times": {"this_property": ["r²SCAN+SOC single point with band energies (8 atoms, 4×4×4 k-mesh, bands at 16 k-points): 5 s on 4 vCPUs (AMD EPYC).", "r²SCAN+SOC single point with band energies, 2 runs (8 atoms, 4×4×4 k-mesh): 10 s (bands at 77 k-points) and 11 s (bands at 85 k-points) on 16 vCPUs (AMD EPYC).", "BoltzTraP2, band interpolation and Boltzmann transport (8 atoms, 2 bands, 142 irreducible k-points): 6 s on 4 vCPUs (AMD EPYC).", "BoltzTraP2, band interpolation and search for valleys (8 atoms, 2 bands, 142 irreducible k-points): 4 s on 4 vCPUs (AMD EPYC).", "Together these used 6.6 vCPU-minutes."]}}